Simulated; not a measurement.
{"formula": "Ba2ZnSn2", "space_group": "C2/m", "property": "electric field gradients and quadrupole couplings", "method": {"name": "r²SCAN", "program": "dft", "known_error": "In our tests on 74 crystals, 83 quadrupole couplings of various elements lay typically 10% from the measured ones, and within 25% four times in five, though small ones can be far off."}, "notes": ["The gradients are for atoms at rest. Vzz is the tensor's principal value of largest size. A coupling is the size of eQVzz/h, for the isotope's tabulated quadrupole moment Q (Stone, IAEA, INDC(NDS)-0833, 2021). A site's number counts its element's sites in the structure's order.", "Spin–orbit coupling is left out, which can move the gradients at and beside Sn. In our tests it moved some heavy elements' by next to nothing, and Bi's in Bi₂Se₃ by over half.", "At Ba1, Ba2, Sn1 and Sn2, a coarser mesh of k-points may change the gradient by up to a quarter, or by 0.04 × 10²¹ V/m² where it is small."], "structure": {"cell": {"a": 12.802, "b": 4.882, "c": 12.36, "beta": 115.7}, "sites": [["Ba", "4i", 0.1033, 0, 0.4058], ["Ba", "4i", 0.2927, 0, 0.8514], ["Zn", "4i", 0.4418, 0, 0.1876], ["Sn", "4i", 0.0436, 0, 0.9102], ["Sn", "4i", 0.3887, 0, 0.3823]], "relaxed_in": "r²SCAN", "starting_structure": "a calculated one from the Alexandria database"}, "values": {"sites": {"Ba1": {"Vzz_1e21_V_per_m2": -7.86, "asymmetry": 0.1, "isotope": "137Ba", "quadrupole_coupling_size_MHz": 44.9, "highest_NQR_line_MHz": 22.5}, "Ba2": {"Vzz_1e21_V_per_m2": -2.42, "asymmetry": 0.26, "isotope": "137Ba", "quadrupole_coupling_size_MHz": 13.8, "highest_NQR_line_MHz": 6.98}, "Zn": {"Vzz_1e21_V_per_m2": 7.72, "asymmetry": 0.12, "Vzz_axis": "at 88° to its shortest bond (to Sn)", "isotope": "67Zn", "quadrupole_coupling_size_MHz": 22.8, "highest_NQR_line_MHz": 6.81}, "Sn1": {"Vzz_1e21_V_per_m2": -12.9, "asymmetry": 0.65}, "Sn2": {"Vzz_1e21_V_per_m2": 19.3, "asymmetry": 0.62}}}, "ground_state": {"method": "r²SCAN", "program": "dft", "energy_above_hull_meV_per_atom": 70, "magnetic_order": "none"}, "run_times": {"this_property": ["r²SCAN single point with electric field gradients, 2 runs (10 atoms): 25 s (1,152 k-points) and 40 s (540 k-points) on 16 vCPUs."]}}